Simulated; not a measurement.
{"film": "amorphous In–Zn oxide (In:Zn = 1:3)", "defect": "one H in an oxygen vacancy", "method": "Plane-wave PAW DFT in VASP 6.6.1, with the potentials In_d, Ga_d_GW, Zn, O and H, at 450 eV, in a periodic amorphous cell of about 72 metal atoms, made self-consistent at the one k-point (¼, ¼, ¼). Each run begins with a rough one in PBEsol, which in a charged cell gives a BRMIX warning, as it starts from neutral atoms. Every run is a single point at a structure that r²SCAN relaxed in our DFT code, in a cell that a learned potential had quenched. A defect's structure is a minimum from a search about one site. It needn't be the lowest there, nor its charge the stable one. The cell has one defect for about 100 O, and a uniform background cancels any charge. Its O are matched to the perfect film's by the least movement, which also names any vacant site, and a distance from the defect is from the nearest of that site and its H. r²SCAN and LAK are meta-GGAs, and HSE06 is a screened hybrid. A shift is a core electron's binding energy, as XPS sees it, less its element's mean in the perfect cell. An initial-state shift has no hole, and is that of the depth of r²SCAN's 1s level, for the metals too. A shift with the hole comes from the cost in total energy of taking an electron from one atom's O 1s, In 3d, Ga 2p or Zn 2p shell and out of the cell, while the valence electrons relax, without spin, and the atoms and the other core electrons are held. That cost less the 1s level's depth is set against its mean over eight O, or two atoms of that metal, drawn at random from the perfect cell, and the difference is added to the initial-state shift. A defect's cell is aligned with the perfect one on the levels of the half of the atoms that lie furthest from the defect. The atoms described are any hydroxyl's O, the nearest metal to any H on metal and, where electrons are trapped, the nearby metal or pair of metals whose spheres gain most s electrons in r²SCAN. Beside an H, those must also match the metals that hold the electrons in our DFT code. If that leaves no O or no metal, the most changed one is added, which is that within 4 Å whose 1s level the defect moves most, up or down. In, Ga and Zn count as bonded to O within 2.65, 2.35 and 2.5 Å, and to H within 2.45, 2.2 and 2.25, and H to O within 1.3.", "film's_making": "The film is modelled by 7 cubic, periodic and stoichiometric cells of 153 atoms, with no surface and no hydrogen of their own. A learned potential cooled each from a melt, at 30 K/ps from 1,900 to 700 K, at no pressure. Most compositions were cooled more slowly, but those like this one then tend to crystallise. 3 more of this film's cells were dropped for beginning to crystallise. r²SCAN relaxed the cells to zero pressure, though a cube keeps a shear stress of about 1 GPa, and aged them: it put a vacancy (neutral, and +2) or a proton at each O, or a hydride beside each metal atom, relaxed, undid that and relaxed again, and kept any form that was over 0.04 eV lower with no O–O or metal–metal bond. A wider search can still find lower ones. A sputtered or ALD film isn't made so, and its structure may differ.", "known_errors": "An initial-state shift can have the wrong sign beside a defect: in our first 450 or so defects, r²SCAN's hole added 0.4 to 1.0 eV at a hydroxyl, and took 0.3 to 1.0 eV from a metal with trapped electrons, 0.2 ± 0.1 from a hydride's metal and 0.1 ± 0.2 from an O beside a vacancy. Beside a charged defect that was alone, with no free carriers, the shifts would be roughly 0.2 eV higher for each positive charge and lower for each negative one, which can be 100% of them, and that isn't added. The few drawn atoms leave the zero of the shifts with a hole unsure by about 0.04 eV, or 8% of a shift of 0.5 eV. In five defects' cells, a cutoff of 600 eV or four k-points moved r²SCAN's shifts by at most 0.01 eV, or 2% of their mean size. Between gases, such shifts were within about 5% of those of PySCF with all electrons, though each metal had only two or three gases. No larger cell was tried, and no second code has repeated a film.", "lab_check": "Against hydroxyls' measured O 1s shifts in eight crystalline hydroxides and oxyhydroxides, r²SCAN's were 14% (0.16 eV) off on average, mostly too small, which passes our bar of 25%. LAK's and HSE06's were 12% off. In amorphous InGaZnO₄, ZnGa₂O₄ and ZnAl₂O₄, seven separations of O 1s from a metal's line, less the same in that metal's own oxide, were 92% (0.23 eV) off in r²SCAN, which misses that bar, though the sources themselves scatter by 0.1 to 0.3 eV. The shifts of metal–metal bonds in GaSe and InSe had the right sign and were 33% too small, but are too few for a test. No shift at a vacancy or a hydride was checked.", "series": "XPS shifts: single H atoms in oxygen vacancies in amorphous In–Zn oxide (In:Zn = 1:3)", "cell": {"name": "cell 5, site 112", "atoms_with_no_defect": "In18 Zn54 O81", "side_Å": 12.4, "film's_density_g/cm³": 6.03}, "charge": "−1", "hydrogen_is": "H on metal", "metals_about_the_vacant_site_in_the_perfect_film": "InZn3", "atoms_within_4_Å_of_the_defect_or_described_below,_by_their_numbers_in_this_cell,_xyz_in_Å": "the vacant site: -0.95 0.20 1.71; H 152: 0.00 0.00 0.00; Zn 24: -1.25 0.76 0.60; In 4: -2.54 -0.11 2.87; Zn 57: 1.86 0.75 0.51; Zn 22: -0.31 -1.80 1.33; Zn 49: -0.25 2.15 2.69; O 105: 1.68 -1.29 1.28; O 89: 0.94 2.34 -0.39; O 116: -0.94 -1.89 3.28; In 14: 0.75 1.10 -2.30; O 139: 2.31 -0.01 -1.40; O 84: -1.01 -0.22 -2.52; O 127: -1.53 -2.28 -0.20; O 83: -1.55 2.80 0.99; O 123: 1.46 1.36 2.40; O 138: -1.58 1.58 4.04; Zn 48: -2.39 -0.84 -1.19; O 150: -2.66 1.11 -0.82; Zn 34: 2.43 -1.82 -0.50; Zn 66: 1.78 -0.38 3.24; O 100: -3.95 1.56 2.60; Zn 21: -0.07 -3.42 -0.93; In 6: -3.65 2.26 0.64; O 97: -0.68 2.61 -2.62; O 113: 0.35 -3.71 1.01; O 86: 1.60 -2.98 -1.85; In 2: -0.61 3.76 -0.79; O 136: 0.99 -0.34 5.07; O 129: -3.71 -2.56 2.18", "about_this_form": ["A wider search in r²SCAN has since found a lower form at this site and charge.", "In r²SCAN this form's highest filled level lies over the conduction edge or within 0.3 eV of it, so in a larger cell the band may take its electrons.", "Its H is bonded as at charge +1, and metals nearby trap the two further electrons. Except in Ga-rich films with no In, such forms nearly always lie over their site's form at +1 in HSE06, even with the Fermi level at the conduction edge."], "atoms": [{"line": "O 1s of atom 89", "is": "the most changed O within 4 Å", "neighbours_(and_how_many_O_each_metal_has)": "Zn at 2.05 Å (5 O), In at 2.13 Å (6 O), In at 2.14 Å (6 O), In at 2.28 Å (6 O)", "from_the_defect_Å": 2.55, "in_the_perfect_film": "Zn at 1.96 Å (4 O), Zn at 2.10 Å (5 O), In at 2.26 Å (6 O), In at 2.37 Å (6 O), In at 2.37 Å (6 O)", "moved_from_there_Å": 0.31, "initial-state_shift_in_r²SCAN_eV": -0.49, "of_which_the_change_from_the_perfect_film_eV": -0.65, "shift_with_the_hole_eV": {"r²SCAN": -0.58, "LAK": -0.59, "HSE06": -0.57}}, {"line": "Zn 2p of atom 24", "is": "a metal with a share of the trapped electrons", "neighbours": "O at 2.03 and 2.10 Å; H at 1.58 Å; nearest metal Zn at 2.66 Å", "from_the_defect_Å": 1.28, "in_the_perfect_film": "O at 1.88, 1.96, 2.00 and 2.02 Å; nearest metal Zn at 2.81 Å", "moved_from_there_Å": 0.74, "s_electrons_gained_in_r²SCAN": 0.09, "initial-state_shift_in_r²SCAN_eV": 1.48, "of_which_the_change_from_the_perfect_film_eV": 1.12, "shift_with_the_hole_eV": {"r²SCAN": 0.45, "LAK": 0.36, "HSE06": 0.41}}, {"line": "In 3d of atom 4", "is": "a metal with a share of the trapped electrons", "neighbours": "O at 2.21, 2.23, 2.27 and 2.42 Å; nearest metal Zn at 2.75 Å", "from_the_defect_Å": 1.99, "in_the_perfect_film": "O at 2.12, 2.14, 2.20, 2.21, 2.22 and 2.43 Å; nearest metal Zn at 3.10 Å", "moved_from_there_Å": 0.3, "s_electrons_gained_in_r²SCAN": 0.18, "initial-state_shift_in_r²SCAN_eV": 0.35, "of_which_the_change_from_the_perfect_film_eV": 0.16, "shift_with_the_hole_eV": {"r²SCAN": -0.25, "LAK": -0.2, "HSE06": -0.31}}], "other_atoms_within_4_Å": {"columns": "the atom (and its neighbours), its distance from the defect in Å, its initial-state shift in r²SCAN, and the change in that from the perfect film, in eV", "rows": ["Zn 57 (5 O and 1 H, was 5 O) 2.07 -0.16 0.03", "Zn 22 (4 O, was 5 O) 2.14 0.18 0.59", "Zn 49 (4 O) 2.30 0.39 0.21", "O 105 (Zn5, was Zn4) 2.47 -0.13 0.05", "O 116 (In2Zn2) 2.61 0.24 0.07", "In 14 (6 O) 2.66 0.20 0.11", "O 139 (In2Zn2) 2.70 0.17 0.12", "O 84 (In3Zn) 2.72 -0.08 -0.09", "O 127 (Zn4) 2.75 -0.21 0.07", "O 83 (In2Zn3, was In2Zn2) 2.76 0.39 0.34", "O 123 (Zn4) 2.77 0.04 0.28", "O 138 (In2Zn2) 2.78 0.26 0.09", "Zn 48 (4 O) 2.80 0.03 0.09", "O 150 (In2Zn2) 3.00 -0.12 -0.11", "Zn 34 (4 O) 3.08 0.05 0.12", "Zn 66 (4 O) 3.19 0.01 0.05", "O 100 (In2Zn2) 3.41 -0.41 -0.31", "Zn 21 (4 O) 3.54 -0.10 0.04", "In 6 (5 O) 3.56 -0.04 0.07", "O 97 (In3Zn) 3.76 -0.10 -0.18", "O 113 (Zn4) 3.86 -0.18 -0.08", "O 86 (InZn3) 3.86 0.09 0.03", "In 2 (6 O) 3.89 0.02 -0.14", "O 136 (InZn3) 3.92 -0.11 0.04", "O 129 (InZn2, was In2Zn2) 3.93 -0.14 -0.45"]}, "initial-state_shifts_in_r²SCAN_of_the_cell's_80_O": {"mean_change_from_the_perfect_film_of_the_16_within_4_Å_eV": -0.05, "greatest_eV": {"here": 0.82, "at_the_same_sites_in_the_perfect_film": 0.92}, "number_over_+0.8_eV": {"here": 1, "at_the_same_sites_in_the_perfect_film": 1}}, "rough_addition_to_the_shifts_beside_the_defect_if_it_were_alone,_with_no_background_or_free_carriers,_as_a_point_charge_in_the_film's_calculated_static_permittivity_eV": -0.2, "mean_seconds_for_one_hole_on_16_vCPUs,_with_the_last_two_starting_from_r²SCAN's_orbitals": {"the start in PBEsol": 188, "r²SCAN": 301, "LAK": 480, "HSE06": 2033}, "run_times": ["r²SCAN ground state, with core levels and field gradients, in VASP, 2 runs (153 atoms): 516 to 571 s each on 16 vCPUs (AMD EPYC).", "single points with a core hole in r²SCAN, then LAK, then HSE06, in VASP, 3 runs (153 atoms): 2,812 to 3,105 s each on 16 vCPUs (AMD EPYC, Intel Xeon).", "LAK ground state, with core levels and field gradients, in VASP (153 atoms): 763 s on 16 vCPUs (AMD EPYC).", "HSE06 ground state, with core levels and field gradients, in VASP (153 atoms): 2,358 s on 16 vCPUs (AMD EPYC)."]}